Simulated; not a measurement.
{"formula": "MnV5O12", "space_group": "C2", "property": "surface energy and work function", "of": {"face": "(1 1 0)", "terminations": ["half a plane of O, with VO (out of VO2) at 1.58 Å and O at 1.85 Å beneath it as cut", "O (out of VO2), with V at 1.47 Å, half a plane of O at 1.57 Å and O at 1.67 Å beneath it as cut"]}, "method": {"name": "r²SCAN on a slab", "program": "dft", "known_error": "In our r²SCAN tests on four faces of Fe and Ni, work functions were 0.25 to 1.0 eV too low, and Fe's mean surface energy matched measurement; other magnets' are untested."}, "notes": ["The slab was started in the crystal's magnetic order, and no other was tried at the face.", "The surface stress is rough: in our test on one face of a metal, it went from 0.8 to 1.9 N/m with the mesh and the thickness.", "The moments are sizes, for each element's outermost atoms, however deep those lie. Each is within a sphere whose radius is about 0.4 of its atom's shortest bond, so a change in that bond at the face changes the value by that alone.", "The cut isn't flat, but goes round some atoms.", "The cut breaks 2.7 Mn–O (2.03 Å) and 2.7 V–O (1.96 Å) bonds per nm², for the two new faces together.", "The slab's two sides differ, so its energy and stress are their means, and any pair of numbers is in the order of the terminations.", "In r²SCAN+U (U = 1.7 eV on Mn and 1 eV on V) the crystal has a gap of 0.35 eV. Here it's relaxed and cut without the U, which our slabs keep only for closed shells, or for magnets with a clear gap. The slab's d or f electrons may still have settled in other orbitals than the crystal's, which isn't checked directly.", "The slab's atoms weren't shaken in DFT, so any distortion that orders the orbitals at the face may have been missed. In our tests with a U on six faces whose ions have a choice of orbitals, shaking lowered two surface energies, by 12 and 23%.", "The slab is bare and stoichiometric. A learned potential (PET-OMat) chose its cut and starting positions, from which r²SCAN relaxed it, with its middle held. A reconstruction may have been missed, and no other thickness was tried.", "The remaining notes are on the crystal's structure and ground state.", "r²SCAN can choose the wrong magnetic order, or give one to a crystal that really has none."], "caution": "The crystal's structure or ground state is in some doubt; see the notes after the results.", "values": {"mean_surface_energy_J_per_m2": 0.48, "work_function_eV": [5.87, 6.06], "mean_tensile_surface_stress_averaged_over_directions_N_per_m": 0.4, "outer_atoms_move_out_from_slab_middle_A": [{"O": -0.18}, {"O": -0.07}], "moment_within_spheres_of_topmost_atoms_μB": [{"V": 0.11, "Mn": 3.94}, {"V": 0.12, "Mn": 3.94}], "their_moment_within_spheres_in_the_crystal_μB": [{"V": 0.32, "Mn": 3.92}, {"V": 0.25, "Mn": 3.92}]}, "structure": {"cell": {"a": 9.967, "b": 8.981, "c": 5.769, "beta": 110.43}, "sites": [["Mn", "2a", 0, -0.0029, 0], ["V", "2b", 0, 0.8225, 0.5], ["V", "4c", 0.2005, 0.4987, 0.4881], ["V", "4c", 0.2039, 0.3177, 0.9961], ["O", "4c", 0.1136, 0.836, 0.8716], ["O", "4c", 0.116, 0.9864, 0.403], ["O", "4c", 0.134, 0.4188, 0.1908], ["O", "4c", 0.1368, 0.6723, 0.4751], ["O", "4c", 0.1435, 0.3931, 0.6959], ["O", "4c", 0.1528, 0.1419, 0.9864]], "relaxed_in": "r²SCAN", "starting_structure": "a calculated one from the Alexandria database", "slab": {"atoms": 36, "thickness_A": 12.9, "surface_cell": {"a": 5.77, "b": 6.71, "gamma": 75.0}}}, "ground_state": {"method": "r²SCAN", "program": "dft", "energy_above_hull_meV_per_atom": 34, "magnetic_order": "ferromagnetic"}, "notes_on_the_results": {"notes": ["Another cut of this face gives 0.54 J/m², as the mean of its two sides.", "The remaining notes are on the crystal's structure and ground state.", "Without a U, the gap in r²SCAN of a compound with moments on an open d shell can be several times too narrow."]}, "run_times": {"this_property": ["The learned potential PET-OMat, first guess at the structure, which DFT may not use (18 atoms): 14 s on 4 vCPUs (Intel Xeon).", "The learned potential PET-OMat, screening and relaxations of candidate slabs, 4 runs: from 99 s (at most 96 atoms, 1 face) to 6.6 min (at most 96 atoms, 12 faces) on 16 vCPUs (AMD EPYC), summing to 16 min.", "r²SCAN relaxation in a fixed cell, 6 runs (spin-polarised, cell with vacuum): from 1.7 min (36 atoms, 42 k-points, 6 steps) to 14 min (72 atoms, 18 k-points, 10 steps) on 16 vCPUs, summing to 41 min.", "r²SCAN single point, 10 runs (spin-polarised): from 1.7 min (36 atoms, 90 k-points, cell with vacuum) to 15 min (72 atoms, 45 k-points, cell with vacuum) on 16 vCPUs, summing to 59 min.", "Together these used 31 vCPU-hours.", "These runs were for 6 cuts of its faces together."]}}